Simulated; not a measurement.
{"formula": "ZrTi2", "space_group": "Cmcm", "property": "plasma frequency and Fermi velocity", "method": {"name": "r²SCAN", "program": "The DFT code and BoltzTraP2 26.3.1", "known_error": "In our tests on 28 metals, its plasma frequencies missed the measured ones by 13% in the median and were mostly too high, most of all in the magnets Fe and FeSn, at 1.7 and 2.6 times the measured."}, "notes": ["BoltzTraP2 interpolated the bands from 9817 irreducible k-points. The sums over the Fermi surface are at 300 K, without spin–orbit coupling. The plasma frequency is Drude's, unscreened. All electrons are taken to have one mean free path λ, which isn't calculated. Correlations that make electrons heavier are left out.", "These are the figures of the magnetic order that is given, and can change much with that order."], "caution": "The crystal's structure or ground state is in some doubt; see the notes after the results.", "structure": {"cell": {"a": 9.351, "b": 5.201, "c": 4.795}, "sites": [["Zr", "4c", 0, 0.1959, 0.25], ["Ti", "8g", 0.1775, 0.6692, 0.25]], "relaxed_in": "r²SCAN", "starting_structure": "a calculated one from the Open Quantum Materials Database"}, "values": {"plasma_frequency_eV": 2.44, "rms_fermi_velocity_1e5_m_per_s": 2.26, "resistivity_times_mean_free_path_1e-16_ohm_m2": 20.0, "lowest_plasma_frequency_eV": 2.33, "highest_plasma_frequency_eV": 2.54, "resistivity_times_mean_free_path_along_best_axis_1e-16_ohm_m2": 19.5, "resistivity_times_mean_free_path_along_worst_axis_1e-16_ohm_m2": 20.9}, "ground_state": {"method": "r²SCAN", "program": "dft", "energy_above_hull_meV_per_atom": 47, "magnetic_order": "antiferromagnetic", "kind_of_order_is_decided_in_this_method": false}, "notes_on_the_results": {"notes": ["The plasma frequency is 2.54 eV along b, 2.45 along a and 2.33 along c, with a root mean square of 2.44. On their own k-mesh, these sums have 0.87 states per eV and atom at the Fermi level.", "The resistivity times λ is 19.5 × 10⁻¹⁶ Ω m² along b, 19.8 along a and 20.9 along c, with a harmonic mean of 20.0.", "The remaining notes are on the crystal's structure and ground state.", "Another structure of this formula, one from the Materials Project in space group P6/mmm, lies 15 meV per atom below the crystal.", "The magnetic order is undecided, since the lowest states are too close to rank with confidence. DFT often gives a metal weak moments that the real one lacks, so this one's may not be real."]}, "run_times": {"this_property": ["r²SCAN single point with band energies, 21 runs (6 atoms, 768 k-points, spin-polarised): from 23 s (bands at 320 k-points) to 55 s (bands at 1,091 k-points) on 16 vCPUs (AMD EPYC), summing to 13 min.", "BoltzTraP2, band interpolation and Boltzmann transport, 3 runs (6 atoms, 14 bands): from 9 s (185 irreducible k-points) to 19 s (1,308 irreducible k-points) on 4 vCPUs (AMD EPYC), summing to 37 s.", "BoltzTraP2, band interpolation and Boltzmann transport, 2 runs (6 atoms, 14 bands): 54 s (3,546 irreducible k-points) and 8.8 min (9,817 irreducible k-points) on 32 vCPUs (AMD EPYC).", "Together these used 8.7 vCPU-hours."]}}